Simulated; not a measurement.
{"formula": "Cs3Sb2Br3Cl6", "space_group": "P-3m1", "property": "Bader charges", "method": {"name": "r²SCAN+rVV10, with Bader's analysis of the density", "program": "our DFT code", "known_error": "In our tests on over 100 crystals, our DFT code's and VASP's mean charges of an element differed by 0.01 e in the median, and by about 0.3 e at most, in perchlorates, where our DFT code's match a calculation with all the electrons."}, "notes": ["A Bader charge is not an oxidation state: in a salt it's usually smaller, and in an alloy it also counts how the atoms share the space.", "Our own script averages the atoms' charges, and gives any maximum of the density on a bond between two like atoms of a non-metal or metalloid to those atoms.", "The values leave out spin–orbit coupling.", "The remaining notes are on the crystal's structure and ground state.", "The gap of a halide in r²SCAN+rVV10 is typically 25 to 35% too narrow, by our tests.", "With spin–orbit coupling a gap in r²SCAN+rVV10 is usually too narrow, so it needn't be nearer the real one than the gap without."], "structure": {"cell": {"a": 7.662, "c": 9.451}, "sites": [["Cs", "1a", 0, 0, 0], ["Cs", "2d", "1/3", "2/3", 0.3359], ["Sb", "2d", "1/3", "2/3", 0.7989], ["Br", "3e", 0.5, 0, 0], ["Cl", "6i", 0.1743, 0.8257, 0.6553]], "relaxed_in": "r²SCAN+rVV10", "starting_structure": "a calculated one, made by putting other elements into a structure from the Materials Project or the Crystallography Open Database and relaxing it with the learned potential PET-OMat"}, "values": {"mean_charges_e": {"Cs": 0.88, "Sb": 1.59, "Br": -0.65, "Cl": -0.64}, "mean_basin_volumes_Å3": {"Cs": 39.7, "Sb": 18.7, "Br": 37.1, "Cl": 35.1}}, "ground_state": {"method": "r²SCAN+rVV10", "program": "our DFT code", "energy_above_hull_meV_per_atom": 13, "magnetic_order": "none"}, "run_times": {"this_property": ["Our DFT code, r²SCAN+rVV10 single point with Bader charges (14 atoms, 100 k-points): 49 s on 4 vCPUs (Intel Xeon)."]}}